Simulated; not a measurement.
{"formula": "WNi4P16", "space_group": "C2/c", "property": "relaxed structure and formation energy", "method": {"name": "r²SCAN", "program": "dft", "known_error": "On compounds other than oxides and halides in our tests, it missed measured formation enthalpies by 0.06 eV per atom and volumes by 1.6% on average. Its competing phases and elements may have used any of our builds. Put on one zero, their energies agreed within 0.13 meV per atom in nine of ten, but about one magnetic run in fifty ended in another state."}, "notes": ["A learned potential took the relaxation's first steps, and DFT finished it. No distortion of lower symmetry was looked for, except any that an order of spins or orbitals brings, so the crystal may be unstable against one.", "The values with spin–orbit coupling rest on a further run, with no atom moved. All the others leave it out.", "The hull is built from a list of measured and predicted phases of these elements, in the same method. Most of those were relaxed by a learned potential and then loosely by DFT, which in a few left the potential's cell as it was.", "In our tests the cohesive energies of 22 transition metals missed by 0.4 eV per atom on average, and a compound carries its elements' errors in proportion.", "The states at the Fermi level are averaged over about 0.1 eV.", "A label such as Ni1 counts that element's sites, in the structure's order.", "The formation energy is relative to bcc W, ferromagnetic fcc Ni and black P (measured enthalpies usually start from red P or else from white P, which lies higher).", "Our list of phases has no other structure of this formula, so none was compared."], "structure": {"cell": {"a": 19.624, "b": 5.683, "c": 11.118, "beta": 101}, "sites": [["W", "4e", 0, 0.1051, 0.25], ["Ni", "8f", 0.1062, 0.4048, 0.5748], ["Ni", "8f", 0.2495, 0.056, 0.1286], ["P", "8f", 0.0038, 0.2373, 0.6068], ["P", "8f", 0.0617, 0.4482, 0.3684], ["P", "8f", 0.0622, 0.2184, 0.0805], ["P", "8f", 0.1209, 0.0046, 0.8397], ["P", "8f", 0.141, 0.3727, 0.7812], ["P", "8f", 0.1419, 0.0389, 0.543], ["P", "8f", 0.2132, 0.4355, 0.0542], ["P", "8f", 0.2211, 0.1622, 0.3123]], "relaxed_in": "r²SCAN", "before_relaxation": {"source": "a calculated one from the Materials Project", "space_group": "C2/c", "cell": {"a": 19.682, "b": 5.695, "c": 11.162, "beta": 100.95}, "sites": [["W", "4e", 0, 0.1052, 0.25], ["Ni", "8f", 0.1061, 0.4057, 0.5744], ["Ni", "8f", 0.2495, 0.055, 0.1285], ["P", "8f", 0.0042, 0.2368, 0.6074], ["P", "8f", 0.0615, 0.4479, 0.3679], ["P", "8f", 0.062, 0.2184, 0.0803], ["P", "8f", 0.1208, 0.0051, 0.8392], ["P", "8f", 0.141, 0.3738, 0.7805], ["P", "8f", 0.1417, 0.0392, 0.5425], ["P", "8f", 0.2129, 0.4336, 0.0543], ["P", "8f", 0.2212, 0.1626, 0.312]]}}, "values": {"formation_energy_eV_per_atom": -0.312, "energy_above_hull_meV_per_atom": 12, "cohesive_energy_eV_per_atom": 4.16, "band_gap_eV": 0.0, "states_at_fermi_level_per_eV_per_atom": 0.39, "unenhanced_sommerfeld_coefficient_mJ_per_K2_per_mol_of_atoms": 0.91, "density_g_per_cm3": 4.99, "volume_Å3_per_atom": 14.49, "magnetic_order": "none", "formation_energy_with_spin_orbit_eV_per_atom": -0.309, "band_gap_with_spin_orbit_eV": 0.0, "states_at_fermi_level_with_spin_orbit_per_eV_per_atom": 0.39, "dimensions_of_bonding": 3, "is_polar": false, "nearest_neighbours_Å": {"P–P": 2.19, "Ni–P": 2.21, "W–P": 2.47}, "neighbours": {"W": "8 P (2 at 2.47, 4 at 2.52 and 2 at 2.53 Å) [WP₈ square antiprism]", "Ni1 and Ni2": "6 P at 2.21 to 2.37 Å [NiP₆ octahedron, angles 78 to 101°]", "P1, P2 and P3": "2 P at 2.23 to 2.25 Å, 1 Ni at 2.31 Å and 1 W at 2.52 to 2.53 Å", "P4": "3 P (1 at 2.23 and 2 at 2.25 Å) and 1 W at 2.47 Å", "P5, P6 and P8": "2 Ni at 2.21 to 2.37 Å and 2 P at 2.19 to 2.25 Å", "P7": "1 P at 2.19 Å and 3 Ni (1 at 2.29, 1 at 2.34 and 1 at 2.37 Å)"}, "shortest_distances_of_other_pairs_Å": {"Ni–Ni": 3.61}, "lowest_mixture_of_other_formulas": [{"formula": "NiP3", "space_group": "Im-3", "share_of_atoms": 0.762, "formation_energy_eV_per_atom": -0.333, "structure_is_from": "the Materials Project"}, {"formula": "WP4", "space_group": "C2/c", "share_of_atoms": 0.238, "formation_energy_eV_per_atom": -0.294, "structure_is_by_analogy": true}], "energy_above_that_mixture_meV_per_atom": 12}, "notes_on_the_results": {"notes": ["Through its 8 P, W shares corners with 6 Ni. Through its 6 P, Ni1 shares corners with 3 W and 4 Ni (Ni–P–Ni 117 to 122°). Through its 6 P, Ni2 shares an edge with 1 Ni, and corners with 6 Ni (Ni–P–Ni 114 to 122°).", "The relaxed crystal is itself among the listed phases, one from the Materials Project, and the Materials Project or the COD lists a sample in its space group.", "No lower state came from starting with parallel or opposed spins."]}, "run_times": {"relaxation_and_ground_state": ["The learned potential PET-OMat, first guess at the structure, which DFT may not use (42 atoms): 12 s on 4 vCPUs (AMD EPYC).", "r²SCAN single point, 13 runs: from 15 s (42 atoms, 60 k-points, light settings) to 66 s (84 atoms, 30 k-points, spin-polarised, light settings) on 16 vCPUs (AMD EPYC), summing to 7.8 min.", "r²SCAN relaxation (42 atoms, 80 k-points, 6 steps): 41 s on 16 vCPUs (AMD EPYC).", "r²SCAN single point with band energies (42 atoms, 80 k-points, bands at 141 k-points): 75 s on 16 vCPUs (AMD EPYC).", "r²SCAN single point with density of states (42 atoms, 36 k-points, 288-point k-mesh for the density of states): 38 s on 16 vCPUs (AMD EPYC).", "r²SCAN+SOC single point with density of states (42 atoms, 36 k-points, 288-point k-mesh for the density of states): 2.7 min on 16 vCPUs (AMD EPYC).", "Together these used 3.5 vCPU-hours."]}}